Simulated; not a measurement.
{"formula": "Rb2Mg2InCl7", "space_group": "I4/mmm", "property": "electric field gradients and quadrupole couplings", "method": {"name": "r²SCAN+rVV10", "program": "dft", "known_error": "In our tests on 74 crystals, 83 quadrupole couplings of various elements lay typically 10% from the measured ones, and within 25% four times in five, though small ones can be far off."}, "notes": ["The gradients are for atoms at rest. Vzz is the tensor's principal value of largest size. A coupling is the size of eQVzz/h, for the isotope's tabulated quadrupole moment Q (Stone, IAEA, INDC(NDS)-0833, 2021). A site's number counts its element's sites in the structure's order.", "Spin–orbit coupling is left out, which can move the gradients at and beside In. In our tests it moved some heavy elements' by next to nothing, and Bi's in Bi₂Se₃ by over half.", "The remaining notes are on the crystal's structure and ground state.", "The gap of a halide in r²SCAN+rVV10 is typically 25 to 35% too narrow, by our tests."], "structure": {"cell": {"a": 4.949, "c": 25.885}, "sites": [["Rb", "4e", 0, 0, 0.1822], ["Mg", "4e", 0, 0, 0.4029], ["In", "2a", 0, 0, 0], ["Cl", "2b", 0, 0, 0.5], ["Cl", "4e", 0, 0, 0.3074], ["Cl", "8g", 0, 0.5, 0.0938]], "relaxed_in": "r²SCAN+rVV10", "starting_structure": "a calculated one from the Alexandria database"}, "values": {"sites": {"Rb": {"Vzz_1e21_V_per_m2": -1.1, "asymmetry": 0.0, "isotope": "87Rb", "quadrupole_coupling_size_MHz": 3.55, "highest_NQR_line_MHz": 1.78}, "Mg": {"Vzz_1e21_V_per_m2": -0.27, "asymmetry": 0.0, "isotope": "25Mg", "quadrupole_coupling_size_MHz": 1.28, "highest_NQR_line_MHz": 0.383}, "In": {"Vzz_1e21_V_per_m2": 0.25, "asymmetry": 0.0, "isotope": "115In", "quadrupole_coupling_size_MHz": 4.64, "highest_NQR_line_MHz": 0.774}, "Cl1": {"Vzz_1e21_V_per_m2": 6.9, "asymmetry": 0.0, "Vzz_axis": "along c (towards a neighbouring Mg)", "isotope": "35Cl", "quadrupole_coupling_size_MHz": 13.6, "highest_NQR_line_MHz": 6.82}, "Cl2": {"Vzz_1e21_V_per_m2": 4.23, "asymmetry": 0.0, "Vzz_axis": "along c (towards a neighbouring Mg)", "isotope": "35Cl", "quadrupole_coupling_size_MHz": 8.35, "highest_NQR_line_MHz": 4.18}, "Cl3": {"Vzz_1e21_V_per_m2": 7.18, "asymmetry": 0.08, "Vzz_axis": "at right angles to c (towards a neighbouring Mg)", "isotope": "35Cl", "quadrupole_coupling_size_MHz": 14.2, "highest_NQR_line_MHz": 7.1}}}, "ground_state": {"method": "r²SCAN+rVV10", "program": "dft", "energy_above_hull_meV_per_atom": 25, "magnetic_order": "none"}, "notes_on_the_results": {"notes": ["By Löwdin's projections, Cl1's p orbital along the axis of Vzz holds 1.87 electrons, and the two across it 1.90 each on average; Cl2's p orbital along the axis of Vzz holds 1.89 electrons, and the two across it 1.95 each on average; Cl3's p orbital along the axis of Vzz holds 1.87 electrons, and the two across it 1.93 each on average. These counts move charge from anions to cations, so they compare only between sites with like neighbours, and to about 0.03 electron. In our tests an imbalance of under 0.2 electron followed the gradient poorly."]}, "run_times": {"this_property": ["r²SCAN+rVV10 single point with electric field gradients (12 atoms, 128 k-points): 24 s on 4 vCPUs (Intel Xeon).", "r²SCAN+rVV10 single point (12 atoms, 128 k-points): 29 s on 4 vCPUs (Intel Xeon).", "Together these used 3.5 vCPU-minutes."]}}